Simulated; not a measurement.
{"formula": "BaSrZnAl", "space_group": "R3m", "property": "plasma frequency and Fermi velocity", "method": {"name": "r²SCAN+rVV10", "program": "The DFT code and BoltzTraP2 26.3.1", "known_error": "In our tests on 28 metals, its plasma frequencies missed the measured ones by 13% in the median and were mostly too high, most of all in the magnets Fe and FeSn, at 1.7 and 2.6 times the measured."}, "notes": ["BoltzTraP2 interpolated the bands from 396 irreducible k-points. The sums over the Fermi surface are at 300 K, without spin–orbit coupling. The plasma frequency is Drude's, unscreened. All electrons are taken to have one mean free path λ, which isn't calculated. Correlations that make electrons heavier are left out.", "These are the figures of the magnetic order that is given, and can change much with that order.", "The remaining notes are on the crystal's structure and ground state.", "r²SCAN+rVV10 can give a metal moments that are too large, or that the real one lacks, and can choose the wrong order."], "caution": "The crystal's structure or ground state is in some doubt; see the notes after the results.", "values": {"plasma_frequency_eV": 2.39, "rms_fermi_velocity_1e5_m_per_s": 3.62, "resistivity_times_mean_free_path_1e-16_ohm_m2": 34.9, "lowest_plasma_frequency_eV": 1.58, "highest_plasma_frequency_eV": 2.7, "resistivity_times_mean_free_path_along_best_axis_1e-16_ohm_m2": 28.3, "resistivity_times_mean_free_path_along_worst_axis_1e-16_ohm_m2": 65.8, "spin_polarisation_of_current_percent": -15}, "structure": {"cell": {"a": 4.528, "c": 25.295}, "sites": [["Ba", "3a", 0, 0, 0], ["Sr", "3a", 0, 0, 0.1765], ["Zn", "3a", 0, 0, 0.427], ["Al", "3a", 0, 0, 0.7592]], "relaxed_in": "r²SCAN+rVV10", "starting_structure": "a calculated one from the Alexandria database"}, "ground_state": {"method": "r²SCAN+rVV10", "program": "dft", "energy_above_hull_meV_per_atom": 29, "magnetic_order": "ferromagnetic", "kind_of_order_is_decided_in_this_method": false}, "notes_on_the_results": {"notes": ["The plasma frequency is 2.70 eV in the ab plane and 1.58 along c, with a root mean square of 2.39.", "The resistivity times λ is 28.3 × 10⁻¹⁶ Ω m² in the ab plane and 65.8 along c, with a harmonic mean of 34.9.", "The mean plasma frequency is 1.55 eV for the majority spin and 1.82 eV for the minority spin, which add in squares. In these sums the two spins have 0.21 and 0.42 states per eV and atom, with root-mean-square velocities of 4.11 and 3.36 × 10⁵ m/s. With one relaxation time, the current's spin polarisation is 15%, in favour of the minority spin.", "The remaining notes are on the crystal's structure and ground state.", "The magnetic order is undecided, since no order with opposed spins was tried."]}, "run_times": {"this_property": ["r²SCAN+rVV10 single point with band energies, 5 runs (4 atoms, 1,728 k-points, spin-polarised): from 26 s (bands at 58 k-points) to 50 s (bands at 396 k-points) on 16 vCPUs (AMD EPYC), summing to 3.5 min.", "BoltzTraP2, band interpolation and Boltzmann transport, 3 runs (4 atoms, 9 bands): from 5 s (58 irreducible k-points) to 6 s (396 irreducible k-points) on 4 vCPUs (AMD EPYC), summing to 16 s.", "Together these used 57 vCPU-minutes."]}}